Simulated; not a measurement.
{"formula": "TiPt6Zn", "space_group": "P4/mmm", "property": "electric field gradients and quadrupole couplings", "method": {"name": "r²SCAN", "program": "dft", "known_error": "These runs use's own PAW data, which differ from the ground state's."}, "notes": ["The gradients are for atoms at rest. Vzz is the tensor's principal value of largest size. A coupling is the size of eQVzz/h, for the isotope's tabulated quadrupole moment Q (Stone, IAEA, INDC(NDS)-0833, 2021). A site's number counts its element's sites in the structure's order.", "Spin–orbit coupling is left out, which can move the gradients at and beside Pt. In our tests it moved some heavy elements' by next to nothing, and Bi's in Bi₂Se₃ by over half."], "caution": "Some of these results are doubtful; see the notes after them.", "values": {"sites": {"Ti": {"Vzz_1e21_V_per_m2": -0.17, "asymmetry": 0.0, "isotope": "49Ti", "quadrupole_coupling_size_MHz": 0.99, "highest_NQR_line_MHz": 0.212}, "Pt1": {"Vzz_1e21_V_per_m2": -9.47, "asymmetry": 0.0, "Vzz_axis": "along c"}, "Pt2": {"Vzz_1e21_V_per_m2": -3.7, "asymmetry": 0.0, "Vzz_axis": "along c"}, "Pt3": {"Vzz_1e21_V_per_m2": -8.64, "asymmetry": 0.0, "Vzz_axis": "at right angles to c"}, "Zn": {"Vzz_1e21_V_per_m2": 0.93, "asymmetry": 0.0, "isotope": "67Zn", "quadrupole_coupling_size_MHz": 2.75, "highest_NQR_line_MHz": 0.825}}}, "structure": {"cell": {"a": 3.915, "c": 7.766}, "sites": [["Ti", "1a", 0, 0, 0], ["Pt", "1c", 0.5, 0.5, 0], ["Pt", "1d", 0.5, 0.5, 0.5], ["Pt", "4i", 0, 0.5, 0.2469], ["Zn", "1b", 0, 0, 0.5]], "relaxed_in": "r²SCAN", "starting_structure": "a calculated one from the Alexandria database"}, "ground_state": {"method": "r²SCAN", "program": "dft", "energy_above_hull_meV_per_atom": 0, "magnetic_order": "none"}, "notes_on_the_results": {"notes": ["By Löwdin's projections in the DFT code, Pt1's d orbitals hold 8.94 electrons, and dxy + dx²−y² − (dxz + dyz)/2 − dz² is +0.02, with z along the axis of Vzz; Pt2's d orbitals hold 9.08 electrons, and dxy + dx²−y² − (dxz + dyz)/2 − dz² is +0.13, with z along the axis of Vzz; Pt3's d orbitals hold 8.99 electrons, and dxy + dx²−y² − (dxz + dyz)/2 − dz² is +0.06, with z along the axis of Vzz. These counts move charge from anions to cations, so they compare only between sites with like neighbours, and to about 0.03 electron. A positive imbalance makes Vzz more positive, but uneven p orbitals, which aren't counted, often outweigh it.", "The gradient at Pt1, Pt2 and Pt3 is what is left of large parts that cancel.", "At Ti and Zn, a coarser mesh of k-points may change the gradient by up to a quarter, or by 0.04 × 10²¹ V/m² where it is small.", "We haven't compared a gradient at Pt1, Pt2 and Pt3 with measurement, so the known error doesn't cover it."]}, "run_times": {"this_property": ["r²SCAN single point with electric field gradients (8 atoms, 3,150 k-points): 50 s on 4 vCPUs (Intel Xeon).", "r²SCAN single point with electric field gradients on a coarser k-mesh as a check (8 atoms, 1,536 k-points): 59 s on 4 vCPUs (Intel Xeon).", "r²SCAN single point (8 atoms, 810 k-points): 24 s on 4 vCPUs (AMD EPYC).", "Together these used 8.9 vCPU-minutes."]}}